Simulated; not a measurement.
{"reaction": "MnCp(CO)2(N2) → MnCp(CO)2 + N2", "what": "Loss of N2 from dicarbonyl(cyclopentadienyl)(dinitrogen)manganese as a neutral molecule, in the gas", "ligands": {"Cp": "cyclopentadienyl", "CO": "carbonyl", "N2": "dinitrogen"}, "about": "Each species is calculated as one uncharged molecule in vacuum, in its lowest form found, whatever its form in a real solid, liquid or vapour. Molecules are chosen to fill series, and some have never been made.", "series": ["Loss of L from MnCp(CO)2L as a neutral molecule, in the gas"], "method": {"program": "The DFT code, in Gaussian basis sets, with all electrons and scalar relativity (X2C).", "structures": "Shapes, conformers and spins were searched with the learned potential OrbMol-v2. The lowest few of each spin were then relaxed in PBE0-D3(BJ), which also gave the harmonic vibrations. That used x2c-TZVPPall on C and H, and the energies' basis on other atoms.", "energies": "Single points on those structures, each with a search for lower electronic states, in x2c-TZVPPall (quadruple zeta from K on) with added diffuse functions, and with no counterpoise correction. Open shells are unrestricted, and so is a singlet where that lowers it. Each species has the spin that is lowest in ωB97M-V, which is the main method. ωB97M(2) is a double hybrid. Its second-order term can fail badly for a partly filled d shell, above all in the first row.", "CCSD(T)": "On restricted Hartree–Fock orbitals, in x2c-TZVPPall, plus MP2's change on going to x2c-QZVPPall with added diffuse functions. Hf to Hg instead have cc-pwCVTZ-PP and cc-pwCVQZ-PP, with core potentials. The valence is correlated, with any shells just under it, and the rest is frozen. It isn't extrapolated to a complete basis.", "thermal_terms": "An ideal gas at 1 bar, of rigid rotors with PBE0-D3(BJ)'s unscaled harmonic vibrations. The entropy of modes under about 100 cm⁻¹ is damped by Grimme's formula. Only one conformer counts, so entropies and free energies of floppy molecules are rough. All the methods share these terms, and the spin–orbit shift.", "charges_and_bond_orders": "Intrinsic charges and spin populations come from the DFT code's own form of intrinsic atomic orbitals, and bond orders are Wiberg–Mayer indices in similar orbitals.", "spin_orbit_coupling": "Only degenerate radicals' first-order lowering is counted, from their PBE0 orbitals, or for a free atom from the DFT code's built-in PBE atom."}, "check_against_measurements": "On 25 measured binding enthalpies of neutral ligands (mostly CO on transition metals, and amines and ethers on group 13), ωB97M-V is off by a mean of 13 kJ/mol (12%), and misses the marks that were set beforehand. Its changes between like molecules are 52% off, and 23 of the 27 clear ones have the right sign. The other methods' mean errors are PBE0-D3(BJ) 14% (a miss), r²SCAN-D4 17% (a miss), ωB97M(2) 27% (a miss), CCSD(T) 9.9% on 18. CCSD(T)'s leaves out 2 cases with a free Cu atom or opposed spins, withheld by a rule made after this check showed that such values can be far off.", "check_of_the_search": "Of 139 random reactions that were searched again, with 2.5 times the effort and other random starts, 0 of 263 species and 2 of 32 saddles came out over 4 kJ/mol lower. The largest fall in a barrier was 41 kJ/mol (13%). The reaction enthalpies moved by a mean of 0.1 kJ/mol (0.04%). That leaves out 1 whose repeat hadn't ended.", "doubts": ["Some of these results are doubtful; see the notes after them."], "products_less_reactants": {"enthalpy_at_298_K_kJ_per_mol": {"ωB97M-V": 77.3, "PBE0-D3(BJ)": 90.5, "r²SCAN-D4": 127.9, "ωB97M(2)": 187.3, "CCSD(T)": 117.2}, "agreement": "The 5 values agree on its sign. They span 110 kJ/mol, or 142% of ωB97M-V's.", "its_parts_kJ_per_mol": {"ωB97M-V electronic energy": 86.7, "spin–orbit shift": 0.0, "PBE0-D3(BJ) zero-point energy": -13.8, "heating to 298 K": 4.5}, "PBE0-D3(BJ)_entropy_at_298_K_J_per_mol_K": 172, "ωB97M-V_Gibbs_energy_at_1_bar_kJ_per_mol": {"298 K": 26, "500 K": -9, "700 K": -44}, "D3(BJ)_dispersion's_part_of_PBE0's_value_kJ_per_mol": 11.9}, "the_broken_bond_in_PBE0-D3(BJ)": {"ligand": "N2", "distances_Å": {"Mn–N": 1.845}, "bond_order": 0.59, "relaxed_force_constant_N_per_m": 226, "ligand's_intrinsic_charge_e": -0.05, "ligand's_Bader_charge_e": -0.22, "electronic_energy_to_part_the_unrelaxed_fragments_kJ_per_mol": 142, "their_relaxation_afterwards_kJ_per_mol": {"the rest": -41, "the ligand": -1}}, "ceilings_on_the_rate": {"method": "A rough ceiling, as no path was searched: the equilibrium constant, times the rate at which the two products would rejoin if every collision of hard spheres 5 Å across did so, and at most kT/h. A barrier to rejoining, a change of spin or the need to line up makes the real rate lower, perhaps by powers of ten. It's the forward rate alone, in the high-pressure limit, so a small molecule at a reactor's pressure can be far slower, and a surface far faster. The rates aren't checked against measurements, and an error of 10 kJ/mol changes one 8-fold at 300 °C. The methods share their entropies, whose error can be tenfold too, and isn't in the spread.", "200 °C": {"log10_of_the_rate_per_s": {"ωB97M-V": 10.4, "PBE0-D3(BJ)": 8.9, "r²SCAN-D4": 4.8, "ωB97M(2)": -1.8, "CCSD(T)": 6.0}, "spread_across_methods_in_powers_of_ten": 12.1, "in_ωB97M-V": {"set_by": "the products' parting", "ΔH_kJ_per_mol": 77, "log10_of_the_prefactor_of_exp(−ΔH/RT)_per_s": 18.9}}, "300 °C": {"log10_of_the_rate_per_s": {"ωB97M-V": 11.8, "PBE0-D3(BJ)": 10.6, "r²SCAN-D4": 7.2, "ωB97M(2)": 1.8, "CCSD(T)": 8.2}, "spread_across_methods_in_powers_of_ten": 10.0, "in_ωB97M-V": {"set_by": "the products' parting", "ΔH_kJ_per_mol": 76, "log10_of_the_prefactor_of_exp(−ΔH/RT)_per_s": 18.8}}, "400 °C": {"log10_of_the_rate_per_s": {"ωB97M-V": 12.8, "PBE0-D3(BJ)": 11.8, "r²SCAN-D4": 8.9, "ωB97M(2)": 4.3, "CCSD(T)": 9.7}, "spread_across_methods_in_powers_of_ten": 8.5, "in_ωB97M-V": {"set_by": "the products' parting", "ΔH_kJ_per_mol": 76, "log10_of_the_prefactor_of_exp(−ΔH/RT)_per_s": 18.7}}}, "species": [{"species": "MnCp(CO)2(N2)", "name": "dicarbonyl(cyclopentadienyl)(dinitrogen)manganese", "formula": "C7H5MnN2O2", "spin": "singlet", "spins_tried": ["singlet", "triplet", "quintet"], "starts_relaxed": {"by the learned potential": 34, "by DFT, until clearly higher": 4}, "in_PBE0-D3(BJ)": {"bonds_to_the_centre": [{"ligand": "Cp", "count": 1, "binds": "by 5 of its 5 possible donor atoms", "distances_Å": {"Mn–C": [2.117, 2.117, 2.139, 2.139, 2.145]}, "sum_of_those_bonds'_orders": 1.3, "ligand's_intrinsic_charge_e": -0.3}, {"ligand": "CO", "count": 2, "distances_Å": {"Mn–C": 1.779}, "bond_order": 1.02, "relaxed_force_constant_N_per_m": 322, "ligand's_intrinsic_charge_e": -0.12}, {"ligand": "N2", "count": 1, "distances_Å": {"Mn–N": 1.845}, "bond_order": 0.59, "relaxed_force_constant_N_per_m": 226, "ligand's_intrinsic_charge_e": -0.05}], "angles_degrees": {"C–Mn–C": [92], "C–Mn–Cp": [123], "C–Mn–N": [94], "Cp–Mn–N": [123]}, "centre's_charge_e": {"intrinsic": 0.59, "Bader": 0.99}, "dipole_moment_D": 3.01, "highest_filled_level_eV": -6.49, "orbital_gap_eV": 5.91, "zero_point_energy_kJ_per_mol": 294.5, "entropy_at_298_K_J_per_mol_K": 430, "strongest_harmonic_infrared_bands_[cm⁻¹,km/mol]": [[628, 86], [648, 83], [2053, 1032], [2096, 920], [2328, 453]], "atoms_Å": "Mn 0.000 0.000 0.000; C 0.667 1.722 -1.080; C 1.771 1.133 -0.425; C 1.534 1.134 0.968; C 0.261 1.738 1.181; C -0.271 2.098 -0.075; H 0.558 1.869 -2.142; H 2.637 0.711 -0.912; H 2.197 0.757 1.729; H -0.216 1.892 2.136; H -1.223 2.575 -0.243; C -0.577 -0.887 1.431; O -0.950 -1.398 2.385; C -1.541 -0.231 -0.858; O -2.546 -0.314 -1.402; N 0.796 -1.481 -0.759; N 1.307 -2.343 -1.221"}}, {"species": "MnCp(CO)2", "name": "dicarbonyl(cyclopentadienyl)manganese", "formula": "C7H5MnO2", "spin": "triplet", "⟨S²⟩_in_ωB97M-V": 2.038, "spins_tried": ["singlet", "triplet", "quintet"], "electronic_energies_of_other_low_spins_over_this_one_kJ_per_mol": {"broken-symmetry singlet (a mixture of spins, with ⟨S²⟩ = 0.27 in ωB97M-V)": {"ωB97M-V": 22.6, "PBE0-D3(BJ)": 28.7, "r²SCAN-D4": 14.8, "ωB97M(2)": -17.4}}, "starts_relaxed": {"by the learned potential": 78, "by DFT, until clearly higher": 3}, "in_PBE0-D3(BJ)": {"bonds_to_the_centre": [{"ligand": "Cp", "count": 1, "binds": "by 5 of its 5 possible donor atoms", "distances_Å": {"Mn–C": [2.129, 2.13, 2.175, 2.175, 2.177]}, "sum_of_those_bonds'_orders": 1.15, "ligand's_intrinsic_charge_e": -0.43}, {"ligand": "CO", "count": 1, "distances_Å": {"Mn–C": 1.814}, "bond_order": 0.99, "relaxed_force_constant_N_per_m": 247, "ligand's_intrinsic_charge_e": -0.15}, {"ligand": "CO", "count": 1, "distances_Å": {"Mn–C": 1.826}, "bond_order": 0.97, "relaxed_force_constant_N_per_m": 238, "ligand's_intrinsic_charge_e": -0.15}], "angles_degrees": {"C–Mn–C": [102], "C–Mn–Cp": [128, 129]}, "centre's_charge_e": {"intrinsic": 0.73, "Bader": 0.96}, "centre's_intrinsic_spin_population": 1.99, "dipole_moment_D": 2.12, "highest_filled_level_eV": -5.94, "orbital_gap_eV": 3.37, "zero_point_energy_kJ_per_mol": 265.8, "entropy_at_298_K_J_per_mol_K": 411, "strongest_harmonic_infrared_bands_[cm⁻¹,km/mol]": [[560, 95], [634, 60], [828, 60], [2018, 1912], [2112, 825]], "atoms_Å": "Mn 0.000 0.000 0.000; C -0.687 -1.581 1.326; C 0.251 -2.077 0.394; C 1.490 -1.394 0.613; C 1.300 -0.486 1.677; C -0.050 -0.577 2.096; H -1.722 -1.875 1.408; H 0.080 -2.856 -0.333; H 2.410 -1.571 0.079; H 2.036 0.197 2.072; H -0.509 0.004 2.881; C 0.334 -0.009 -1.783; O 0.580 -0.080 -2.898; C -0.917 1.564 0.215; O -1.496 2.531 0.409"}}, {"species": "N2", "name": "nitrogen", "formula": "N2", "smiles": "N#N", "spin": "singlet"}], "notes_on_the_results": {"doubts": ["ωB97M-V's reaction energy is 40 kJ/mol below CCSD(T)'s 127 (both electronic), so the main value is unsure.", "The reaction energy by ωB97M(2) lies 59 kJ/mol outside the range of ωB97M-V, PBE0-D3(BJ) and r²SCAN-D4. Either side may be wrong, as where one determinant describes a species badly.", "The methods disagree on the spin of MnCp(CO)2: the broken-symmetry singlet (a mixture of spins, with ⟨S²⟩ = 0.27 in ωB97M-V) is lower in ωB97M(2). Every value is for the triplet."]}, "run_times": ["search over shapes, conformers and spins, with the learned potential OrbMol-v2, 3 runs (2 to 17 atoms): 12 to 257 s each on 4 vCPUs (AMD EPYC).", "PBE0-D3(BJ) relaxations and vibrations, in the DFT code, 2 runs (15 to 17 atoms): 1,215 to 1,680 s each on 8 vCPUs (AMD EPYC).", "single points in four functionals, with PBE0's charges and bond orders, in the DFT code, 3 runs (15 to 17 atoms): 337 to 590 s each on 8 vCPUs (AMD EPYC).", "PBE0-D3(BJ) relaxations and vibrations, in the DFT code (2 atoms): 4 s on 4 vCPUs (AMD EPYC).", "single points in four functionals, with PBE0's charges and bond orders, in the DFT code (2 atoms): 9 s on 4 vCPUs (AMD EPYC).", "CCSD(T) in a triple-zeta basis, and MP2 in a quadruple-zeta one, in the DFT code (17 atoms): 1,012 s on 32 vCPUs (AMD EPYC).", "CCSD(T) in a triple-zeta basis, and MP2 in a quadruple-zeta one, in the DFT code (15 atoms): 142 s on one H200.", "CCSD(T) in a triple-zeta basis, and MP2 in a quadruple-zeta one, in the DFT code (2 atoms): 3 s on 4 vCPUs (AMD EPYC).", "PBE0-D3(BJ) single points of the two unrelaxed fragments, in the DFT code (15 atoms): 18 s on 8 vCPUs (AMD EPYC)."]}